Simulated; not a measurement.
{"formula": "Sr7SnN6", "space_group": "Pbcn", "property": "band gap", "method": {"name": "HSE06, without phonons or spin–orbit coupling, but for the values that name the coupling", "program": "dft", "known_error": "In our tests on 150 semiconductors to which it gave 1 to 4 eV, HSE06 missed the measured gap by 0.3 eV on average, and was up to about 1 eV too narrow in ionic ones."}, "notes": ["HSE06's band edges were sought on its k-mesh, at points where the ground state's bands lie at or near their edges, and where its own levels pointed to a narrower gap. So a place that symmetry doesn't fix is usually taken from those bands, and is only rough.", "The change that spin–orbit coupling makes to the gap is from HSE06 made self-consistent with it.", "Coordinates of k are in the reciprocal axes of the conventional cell."], "values": {"band_gap_eV": 1.95, "gap_type": "indirect", "valence_top_at": "near k = (0, 0.33, 0)", "conduction_bottom_at": "Γ", "least_direct_gap_eV": 1.99, "least_direct_gap_at": "Γ", "band_gap_with_spin_orbit_eV": 1.95, "least_direct_gap_with_spin_orbit_eV": 1.99}, "structure": {"cell": {"a": 11.758, "b": 6.643, "c": 14.096}, "sites": [["Sr", "4c", 0, 0.0612, 0.25], ["Sr", "8d", 0.0355, 0.2308, 0.5212], ["Sr", "8d", 0.2079, 0.3976, 0.1149], ["Sr", "8d", 0.2337, 0.3437, 0.8723], ["Sn", "4c", 0, 0.5661, 0.25], ["N", "8d", 0.0573, 0.3819, 0.3601], ["N", "8d", 0.1336, 0.2471, 0.7038], ["N", "8d", 0.165, 0.0931, 0.9938]], "relaxed_in": "r²SCAN", "starting_structure": "a calculated one from the Materials Project"}, "ground_state": {"method": "r²SCAN", "program": "dft", "energy_above_hull_meV_per_atom": 28, "band_gap_eV": 1.45, "band_gap_with_spin_orbit_eV": 1.45, "magnetic_order": "none"}, "run_times": {"this_property": ["HSE06 single point with band energies, 2 runs (56 atoms): 34 s (4 k-points, bands at 1 k-point) and 38 s (6 k-points, bands at 6 k-points) on 32 vCPUs.", "HSE06+SOC single point with band energies (56 atoms, 4 k-points, bands at 1 k-point): 3.8 min on 32 vCPUs (Intel Xeon).", "Together these used 2.7 vCPU-hours."]}}